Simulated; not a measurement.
{"formula": "Ti3Al", "space_group": "Pmmn", "property": "pair of antisites", "of": {"defect": "Al and Ti on each other's sites", "charge": 0}, "method": {"name": "r²SCAN supercell, relaxed in a fixed cell", "program": "dft", "known_error": "It wasn't checked against measurement; in our tests larger cells changed it by up to 0.52 eV, and may change it by more where the two atoms aren't neighbours or leave their sites."}, "notes": ["Two nearby atoms of unlike elements, from among Al and Ti, were exchanged in an antiferromagnetic supercell of 64 atoms that repeats every 10.8 Å, and all atoms were relaxed in the fixed cell.", "An element's sites are numbered in the order in which the structure lists them."], "caution": "The crystal's structure or ground state is in some doubt; see the notes after the results.", "values": {"energy_to_exchange_two_nearby_atoms_eV": 0.76}, "structure": {"origin_choice": 2, "cell": {"a": 4.642, "b": 5.589, "c": 5.149}, "sites": [["Ti", "2a", 0.25, 0.25, 0.1387], ["Ti", "4e", 0.25, 0.0024, 0.6524], ["Al", "2b", 0.25, 0.75, 0.1644]], "relaxed_in": "r²SCAN", "starting_structure": "a calculated one from the Open Quantum Materials Database"}, "ground_state": {"method": "r²SCAN", "program": "dft", "energy_above_hull_meV_per_atom": 13, "magnetic_order": "antiferromagnetic"}, "notes_on_the_results": {"notes": ["The cheapest pair is Al–Ti2 (2.86 Å), whose exchange takes 0.76 eV.", "The mean distance to the atoms that were nearest to each site goes from 2.87 to 2.87 Å with Ti on Al's site (11 Ti and 1 Al, which end at 2.76 to 3.19 Å) and from 2.87 to 2.86 Å with Al on Ti2's site (9 Ti and 3 Al, which end at 2.77 to 3.01 Å).", "The exchanged atoms' moments: Ti −0.1 μB, against −0.4 on its own site. Each is counted in a sphere whose size follows the atom's shortest bond, so part of a change can come from that. It has a net moment of 0.40 μB.", "A learned potential (PET-OMat) gave DFT its first guesses, and found no other low minimum by pushing the atoms around this pair, leaving aside any in which it goes back. Also relaxed: Al–Ti2 (2.88 Å), 0.12 eV higher; Al–Ti2 (2.99 Å), 0.20 eV higher; Al–Ti1 (2.80 Å), 0.21 eV higher. Part of that comparison is only on the relaxation's coarser k-points.", "The remaining notes are on the crystal's structure and ground state.", "The crystal lies 13 meV per atom above another structure of this formula, one from the Materials Project in space group P6_3/mmc.", "DFT often gives a metal weak moments that the real one lacks, so this one's may not be real."]}, "run_times": {"this_property": ["The learned potential PET-OMat, relaxations of a supercell with an antisite pair (64 atoms, 4 defect positions): 27 s on 16 vCPUs (AMD EPYC).", "r²SCAN relaxation in a fixed cell, 5 runs (64 atoms, 16 k-points, spin-polarised): from 2.9 min (4 steps) to 4.3 min (5 steps) on 16 vCPUs (AMD EPYC), summing to 17 min.", "r²SCAN single point, 11 runs (spin-polarised): from 57 s (8 atoms, 1,512 k-points) to 22 min (64 atoms, 189 k-points) on 16 vCPUs (AMD EPYC), summing to 61 min.", "r²SCAN single point (8 atoms, 128 k-points, spin-polarised): 19 s on 4 vCPUs (AMD EPYC).", "Together these used 21 vCPU-hours.", "Its runs, timed or not, include those on the perfect crystal."]}}